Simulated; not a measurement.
{"formula": "Ba2Sn", "space_group": "Pnma", "property": "point defect", "of": {"defect": "Sn vacancy"}, "method": {"name": "DD-RSH-CAM supercell at one k-point, with the atoms held where r²SCAN left them after a search in PBEsol, and corrected for its size", "program": "VASP 6.6.1, with our DFT code for the band gap and the permittivities, and pydefect 0.10.1 for the correction", "known_error": "Seven anion vacancies' levels were 0.2 eV from measured ones on average."}, "notes": ["A shallow level's depth isn't the hybrid's own, since the model takes its mass and permittivity from the study in r²SCAN."], "caution": "Some of these results are doubtful; see the notes after them.", "structure": {"cell": {"a": 8.816, "b": 5.672, "c": 10.656}, "sites": [["Ba", "4c", 0.0202, 0.25, 0.178], ["Ba", "4c", 0.1533, 0.25, 0.5795], ["Sn", "4c", 0.2491, 0.25, 0.8975]], "relaxed_in": "r²SCAN", "starting_structure": "a calculated one from the Materials Project"}, "values": {"host_band_gap_eV": 0.24, "stable_charges": [2, 1, 0], "further_charges_may_be_stable": true, "transition_levels": [{"charges": "+2/+1", "above_valence_band_eV": 0.22, "below_conduction_band_eV": 0.02, "kind": "shallow donor"}, {"charges": "+1/0", "above_valence_band_eV": 0.24, "below_conduction_band_eV": 0.0, "kind": "shallow donor"}]}, "ground_state": {"method": "r²SCAN", "program": "our DFT code", "energy_above_hull_meV_per_atom": 0, "magnetic_order": "none"}, "notes_on_the_results": {"notes": ["Those differ slightly, which adds to the error of any difference between the runs, and can by itself fail a check.", "Charges from +4 to +2 were calculated, in a supercell of 48 atoms whose images lie 13.8 Å apart. There, at one mean-value k-point, away from Γ, VASP relaxed seven defect structures with PBEsol, and then, with r²SCAN, the best at each charge that the defect held. A relaxation stops, often at its first step in the second functional, once it is predicted to gain under 4 meV more in the first or 8 meV in the second, and that gain is counted. One that runs out of steps may have up to 50 meV left. The size correction (after Kumagai and Oba) uses a static permittivity of 23 to 30 by axis, from our DFT code's perturbation theory with r²SCAN. That functional gives this crystal a direct gap of only 0.25 eV, so the permittivity is a rough one, from a coarse k-mesh that avoids the points of high symmetry.", "VASP then ran DD-RSH-CAM on two of the defect's structures and on the perfect cell, with the atoms held. Those are the states that were stable in r²SCAN or might become so, and the hybrid hasn't tested any other charge. The valence-band top is the perfect cell's highest level, moved by r²SCAN's step from its k-point to the true top, and the gap of 0.2 eV is DD-RSH-CAM's by our DFT code. These values leave out spin–orbit coupling, which hardly changes the ground state's gap. DD-RSH-CAM's share of exact exchange falls from 100% at short range to 6% at long range, which is the inverse of the crystal's electronic permittivity, and is half way between at 0.4 Å.", "As the Fermi level rises through the gap, the defect's charge goes from +2 to +1, then 0. (+2/+1) is shallow: no supercell had that charge, and a hydrogen-like model with a calculated band mass of 0.27 free-electron masses binds it by roughly 0.021 eV. (+1/0) is shallow: no supercell had that charge, and a hydrogen-like model with a calculated band mass of 0.27 free-electron masses binds it by under 0.01 eV. No negative state was found to be stable in the gap.", "Counting from the valence-band top, the study from r²SCAN's energies, in HSE06's gap of 0.4 eV, has (+2/+1) shallow, about 0.021 eV from the conduction-band bottom by a hydrogen-like model; (+1/0) shallow, under 0.01 eV from the conduction-band bottom by a hydrogen-like model.", "At a charge of +2, its 9 nearest Ba (at first 3.49 to 4.20 Å away) move by up to 0.2 Å outwards and 0.1 Å inwards.", "No run was made at a charge of +1 and 0, so a deeper state there isn't ruled out. No run was made at a negative charge, since the search stops where PBEsol shows no level of the defect's own for more electrons, so such a state isn't ruled out.", "The remaining notes are on the crystal's structure and ground state.", "In r²SCAN, a gap as narrow as this crystal's is often half the real one, or less."]}, "run_times": {"this_property": ["Our DFT code, r²SCAN DFPT permittivity and Born charges with their ground state (12 atoms, 90 k-points, further k-points of its own for the field's response): 85 s on 16 vCPUs (AMD EPYC).", "Our DFT code, RPA@r²SCAN dielectric matrix at one q-point with its ground state (12 atoms, 2 k-points, 2,223 empty bands, 100 eV screening cutoff): 1.9 min on 16 vCPUs (AMD EPYC).", "Our DFT code, DD-RSH-CAM single point (12 atoms, 45 k-points): 2.0 min on 32 vCPUs (AMD EPYC).", "Our DFT code, DD-RSH-CAM's screened stand-in single point with band energies, 3 runs (12 atoms, 45 k-points): from 3.0 min (bands at 3 k-points) to 4.9 min (bands at 7 k-points) on 32 vCPUs (AMD EPYC), summing to 12 min.", "Our DFT code, r²SCAN single point, 2 runs (12 atoms): 11 s (24 k-points) and 22 s (90 k-points) on 4 vCPUs (AMD EPYC).", "Our DFT code, HSE06 single point with band energies, 2 runs (12 atoms, 45 k-points): 2.4 min (bands at 3 k-points) and 3.1 min (bands at 7 k-points) on 32 vCPUs (AMD EPYC).", "Our DFT code, r²SCAN single point with band energies (12 atoms, 54 k-points, bands at 4 k-points): 16 s on 4 vCPUs (AMD EPYC).", "Our DFT code, r²SCAN DFPT permittivity and Born charges with their ground state (12 atoms, 16 k-points): 3.3 min on 16 vCPUs (AMD EPYC).", "Our DFT code, r²SCAN DFPT Γ-point phonons with their ground state (12 atoms, 16 k-points): 5.2 min on 16 vCPUs (AMD EPYC).", "pydefect, finite-size charge corrections, 13 runs: 2 to 3 s each on 4 vCPUs, summing to 27 s.", "Its runs, timed or not, include those on the perfect crystal, and the semilocal search for the defect's structures."]}}